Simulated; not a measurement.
{"formula": "ZrS3", "space_group": "P2_1/m", "property": "the optical frequencies, with the atoms that move in each", "method": {"name": "lattice dynamics at Γ, starting from the crystal as relaxed in r²SCAN+D3", "program": "our DFT code", "run_in": "r²SCAN+D3", "as_run": ["Our DFT code calculated the vibrations at Γ by perturbation theory in r²SCAN+D3, for the relaxed crystal."], "in_general": "The harmonic frequencies at the zone centre of the primitive cell are calculated in the ground state's own method and magnetic order, for a metal or an insulator. They leave out the longitudinal shift, anharmonicity and the rest of the zone, so they can't show that a crystal is stable. Against 15 or more crystals' measurements, r²SCAN's and HSE06's highest frequency was typically 2 or 3% off, more if soft. Our DFT code gives the force constants, or VASP the forces on displaced atoms, from which our own scripts take them. The scripts impose the crystal's symmetry and the acoustic sum rule, and find the modes."}, "notes": ["Our DFT code calculated the vibrations at Γ by perturbation theory in r²SCAN+D3, for the relaxed crystal."], "values": {"lowest_optical_vibration_at_Γ_in_cm⁻¹": 83, "highest_vibration_at_Γ_without_the_longitudinal_shift_in_cm⁻¹": 541}, "structure": {"cell": {"a": 5.138, "b": 3.633, "c": 8.993, "beta": 97.27}, "sites": [["Zr", "2e", 0.2158, 0.25, 0.3451], ["S", "2e", 0.0266, 0.25, 0.8286], ["S", "2e", 0.6252, 0.25, 0.8322], ["S", "2e", 0.7377, 0.25, 0.4456]], "relaxed_in": "r²SCAN+D3", "starting_structure": "a calculated one from the Materials Project"}, "notes_on_the_results": {"notes": ["Optical vibrations at Γ in cm⁻¹, each with the element that has the largest share of its kinetic energy: 83 (74% S), 97 (55% Zr), 100 (90% S), 121 (56% S), 138 (100% S), 144 (100% S), 151 (51% Zr), 219 (99% S), 234 (97% S), 237 (100% S), 239 (57% S), 244 (50% Zr), 275 (77% S), 278 (77% S), 285 (76% S), 300 (59% S), 319 (78% S), 325 (92% S), 351 (72% S), 537 (99% S), 541 (99% S). In a polar crystal these are the transverse frequencies.", "Each element's frequency in cm⁻¹, if one of its atoms moved in every primitive cell, all in step, with the other atoms held, as a root mean square over sites and directions: Zr 202 and S 276. That leaves out the forces between an atom and its own copies, the nearest 3.6 Å away, so an atom that moved alone could be far faster. The root mean square of all the frequencies at Γ, with the three acoustic ones as zero, is 259 cm⁻¹."]}, "run_times": {"this_calculation": ["Our DFT code, r²SCAN+D3 DFPT Γ-point phonons with their ground state (8 atoms, 96 k-points): 51 s on 16 vCPUs (Intel Xeon)."]}}